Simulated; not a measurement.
{"fragment": "N2O", "formula": "N2O", "covered_by": "hfac*, 2 in the cell, or 1.3 a nm²", "abbreviations": {"hfac": "hexafluoroacetylacetonate, C5HO2F6"}, "face": "Rh(111)", "about": "Part of a network of reactions for the thermal atomic layer deposition of Rh on itself. The slab was cut from the crystal at rev-vdW-DF2's lattice (a = 3.811 Å), and is 6.6 Å thick, with its lowest 50% of atoms held. In rev-vdW-DF2's tests of this slab with Cl, CO and an adatom, a finer k-mesh than the energies' moved an energy of adsorption by up to 0.01 eV (0.6%), a wider cell (where the site was the same) by 0.04 eV (2.1%), and more held layers by 0.06 eV (3.0%), where the percentages are of those energies' mean size. The clean slab has no moment in rev-vdW-DF2, but r²SCAN+rVV10 has a magnetic state that is 3 meV an atom lower, which isn't used.", "method": "Plane-wave PAW DFT in our DFT code. rev-vdW-DF2 made the structures and vibrations, from starts that learned potentials proposed, and r²SCAN+rVV10, optB88-vdW and RPBE are single points on those structures. optB88-vdW is close kin to rev-vdW-DF2, so their agreement shows little. RPBE has no dispersion, so it binds large fragments too weakly, to the slab and to each other. A star marks what is adsorbed. Energies are electronic, with no zero-point energy unless they say so. PET-MAD ran with D3 dispersion. The slab is Rh100, with its lowest 50 atoms held, in a cell of 1.57 nm² by 25 Å, with a dipole correction. Its k-mesh is 2×2 shifted for structures and 3×3 for energies, which are extrapolated from a Gaussian smearing of 0.2 eV. Each energy had a search for lower electronic states. rev-vdW-DF2's also tested for a magnet, and the other methods have spin only where it found one. In a bond or a structure the slab's atoms are marked (s) and the layer's (l), and z is from the slab's highest atom under the layer alone. Atoms count as bonded within 1.22 times the sum of their covalent radii plus 0.1 Å, and hollows of different stacking aren't told apart. Wavenumbers are with the slab held still, so by the reduced mass the stretch of a bond to one of its atoms is too low, by up to about half where that atom is much the lighter. The layer is held still too, so the stretch of a heavy atom's bond to one of its light atoms can be several times too low. The layer's copies are spectators, and whatever the equation names is added to them. Every structure has that same count, which stay whole on the slab but are arranged anew, and its energy is taken against the layer alone, as its own search arranged it, which needn't be the lowest way. What is added can squeeze the spectators into the rest of a small cell, which can cost more than on a wide face at this coverage. Only a metal atom that is added, bare or in a complex, may bond to spectators, and not if one of its ligands is their like. Any other bond to one counts as another species, and so as another step. Whether such a layer would form, or last at a process's temperature, isn't tested here.", "the_layer_alone_in_rev-vdW-DF2": {"copies_by_their_bonds": {"C to 1 Rh (×3); O to 1 Rh; O to 2 Rh": 2}}, "known_errors": ["Against 9 binding energies of H, O and small molecules on Ru, Rh and Ir, derived from measurements, the mean absolute error was 0.33 eV (29% of the mean size) in rev-vdW-DF2, 0.49 (43%) in r²SCAN+rVV10, 0.33 (29%) in optB88-vdW and 0.29 (25%) in RPBE. In rev-vdW-DF2, all of them were too strong. RPBE's error is mostly that of NH₃ and two alkanes, which it binds too weakly or not at all. In rev-vdW-DF2, 7 differences between them of over 0.2 eV (0.61 on average) were 25% off, and 100% had the right sign. So rev-vdW-DF2 missed our pass mark (0.2 eV and 25%, with differences under 50% off and 85% right in sign). Trends between faces are barely tested. No measured case had a halogen, a precursor or a large ligand, or was on Mo or a compound.", "That check is of clean faces. Among spectators only two values were checked, water's binding among O on Ru and CO's barrier to burning among O on Rh (with 0.44 of a layer, against the measured 0.5), and the mean absolute error was 0.18 eV (20% of the mean size) in rev-vdW-DF2, 0.33 (37%) in r²SCAN+rVV10, 0.18 (21%) in optB88-vdW and 0.27 (30%) in RPBE. These are too few for a pass.", "A lower arrangement may exist. A fragment that is no step's reactant has seldom had such a start.", "Of 161 random states and tops on covered faces, a search twice as long from another seed found one lower by over 0.1 eV for 29 (18%), by 1.12 eV at most, and only a higher one for 25. It found one for 1 of the 2 that had none.", "In 14 random cases with no spin in the narrower cells, VASP's r²SCAN+rVV10 gave the saddles' heights over their two ends within 0.008 eV of this program's on average (1.0% of their mean size), and 0.04 eV at worst."], "search": "The learned potential PET-MAD relaxed 56 starts, and then 32 changes to the lowest. The starts brought the free molecule down onto the layer or into a hole in it, or took its poses from the clean face, so a lower form may lie behind a barrier. Another learned potential relaxed the lowest again. DFT relaxed 5 of the proposed structures.", "reaction": "N2O(g) → N2O*", "its_energy_eV": {"covered": {"rev-vdW-DF2": -0.49, "r²SCAN+rVV10": -0.67, "optB88-vdW": -0.57, "RPBE": 0.46, "range": "1.13 eV, 206% of their mean size (0.18 eV without RPBE)", "signs": "differ, but only by RPBE's"}, "clean": {"rev-vdW-DF2": -0.6, "r²SCAN+rVV10": -0.79, "optB88-vdW": -0.57, "RPBE": 0.22}}, "rise_from_the_clean_face_eV": {"rev-vdW-DF2": 0.11, "r²SCAN+rVV10": 0.12, "optB88-vdW": 0.0, "RPBE": 0.24, "range": "0.24 eV, 204% of their mean size (0.12 eV without RPBE)", "signs": "too near zero to tell"}, "entrance": "PET-MAD pressed the molecule through the layer onto the slab and lifted it off in several ways, and DFT relaxed only the highest point of the lowest one or two, with the height of its centre held and springs that keep its bonds from stretching far, which can raise it. A point whose layer then moved by over 0.8 Å is passed over, so the easiest way in may be lower. It lay 6.5 Å from the slab, and at -0.07 eV against the free molecule in rev-vdW-DF2. So no clear barrier over the gas was seen, but the potential may hide one further in.", "in_rev-vdW-DF2": {"bonded": "N to 1 Rh; O to 1 Rh", "bonded_on_the_clean_face": "N to 2 Rh; N to 1 Rh", "bonds_to_the_slab_Å": {"N1–Rh(s)": [1.98], "O3–Rh(s)": [2.06]}, "own_bonds_Å": {"N1–N2": 1.2, "N2–O3": 1.33}, "bader_charge_e": -0.58, "bader_charges_e": {"N1": -0.25, "N2": 0.18, "O3": -0.52}, "work_function_eV": {"the_layer_alone": 5.93, "with_it": 6.05}, "wavenumbers_cm-1": "96 142 151 315 373 386 576 814 1563", "to_the_nearest_spectators_Å": ["O3–H(l) 2.30", "O3–O(l) 3.07"], "structure_Å": "N1 0.00 0.00 1.83; N2 -1.05 0.05 2.41; O3 -2.26 0.06 1.87; Rh(s) 0.33 -0.08 -0.13; Rh(s) -2.37 -0.09 -0.18; H(l) -4.06 -1.26 2.39; O(l) -4.07 2.53 1.79"}, "notes": ["Some of the clean face's values are from a cell of another width."], "run_times": ["a search for a fragment's layers with the learned potential PET-MAD (184 atoms): 4,902 s on 16 vCPUs (AMD EPYC).", "anneals by molecular dynamics, and relaxations with a learned potential, and not DFT (128 atoms): 99 s on one shared H100.", "relaxations with a learned potential, and not DFT, 2 runs (128 to 131 atoms): 2 s each on one shared H100.", "rev-vdW-DF2 relaxation of a slab in our DFT code, 10 runs (128 to 131 atoms): 266 to 736 s each on 16 vCPUs (AMD EPYC, Intel Xeon).", "rev-vdW-DF2 single point on a slab in our DFT code, with a search for lower electronic states, 6 runs (128 to 131 atoms): 104 to 2,424 s each on 16 vCPUs (AMD EPYC, Intel Xeon).", "a search for a fragment's poses with the learned potential PET-MAD (103 atoms): 685 s on 16 vCPUs (AMD EPYC).", "a search for a fragment's poses among spectators with the learned potential PET-MAD (131 atoms): 919 s on 16 vCPUs (AMD EPYC).", "r²SCAN+rVV10 single point on a slab in our DFT code, with a search for lower electronic states, 4 runs (128 to 131 atoms): 469 to 963 s each on 16 vCPUs (AMD EPYC, Intel Xeon).", "optB88-vdW single point on a slab in our DFT code, with a search for lower electronic states, 4 runs (128 to 131 atoms): 128 to 548 s each on 16 vCPUs (AMD EPYC, Intel Xeon).", "RPBE single point on a slab in our DFT code, with a search for lower electronic states, 4 runs (128 to 131 atoms): 91 to 211 s each on 16 vCPUs (AMD EPYC, Intel Xeon).", "rev-vdW-DF2 force constants of an adsorbate by finite differences in our DFT code (131 atoms): 1,405 s on 16 vCPUs (Intel Xeon).", "rev-vdW-DF2 relaxation with a molecule's height held in our DFT code, with the learned potential PET-MAD choosing the steps, 2 runs (131 atoms): 432 to 558 s each on 16 vCPUs (Intel Xeon).", "a run of our DFT code that needed more memory (131 atoms): 741 s on 16 vCPUs (Intel Xeon).", "rev-vdW-DF2 single point on a slab in our DFT code, with a search for lower electronic states (131 atoms): 504 s on 32 vCPUs (AMD EPYC)."]}